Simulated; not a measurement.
{"formula": "ZrTiN", "space_group": "Pmmn", "property": "relaxed structure and formation energy", "method": {"name": "r²SCAN", "program": "dft", "known_error": "On compounds other than oxides and halides in our tests, it missed measured formation enthalpies by 0.06 eV per atom and volumes by 1.6% on average. Its competing phases and elements may have used any of our builds. Put on one zero, their energies agreed within 0.13 meV per atom in nine of ten, but about one magnetic run in fifty ended in another state."}, "notes": ["A learned potential took the relaxation's first steps, and DFT finished it. No distortion of lower symmetry was looked for, except any that an order of spins or orbitals brings, so the crystal may be unstable against one.", "The hull is built from a list of measured and predicted phases of these elements, in the same method. Most of those were relaxed by a learned potential and then loosely by DFT, which in a few left the potential's cell as it was.", "In our tests the cohesive energies of 22 transition metals missed by 0.4 eV per atom on average, and a compound carries its elements' errors in proportion.", "The states at the Fermi level are averaged over about 0.1 eV.", "The formation energy is relative to ω-Zr (lower in r²SCAN than its usual form), ω-Ti (lower in r²SCAN than its usual form) and N₂ molecules.", "Our list of phases has no other structure of this formula, so none was compared."], "values": {"formation_energy_eV_per_atom": -1.346, "energy_above_hull_meV_per_atom": 73, "cohesive_energy_eV_per_atom": 6.4, "band_gap_eV": 0.0, "states_at_fermi_level_per_eV_per_atom": 0.61, "unenhanced_sommerfeld_coefficient_mJ_per_K2_per_mol_of_atoms": 1.44, "density_g_per_cm3": 5.86, "volume_Å3_per_atom": 14.45, "magnetic_order": "none", "dimensions_of_bonding": 3, "is_polar": false, "nearest_neighbours_Å": {"Ti–N": 2.06, "Zr–N": 2.26}, "neighbours": {"Zr": "2 N at 2.26 Å (90° apart), 6 Ti (1 at 2.99, 4 at 3.13 and 1 at 3.63 Å) and 6 Zr (2 at 3.19 and 4 at 3.21 Å)", "Ti": "4 N (2 at 2.06 and 2 at 2.12 Å), 6 Ti (4 at 2.89 and 2 at 3.19 Å) and 6 Zr (1 at 2.99, 4 at 3.13 and 1 at 3.63 Å)", "N": "4 Ti (2 at 2.06 and 2 at 2.12 Å) and 2 Zr at 2.26 Å [NTi₄Zr₂ octahedron, angles 86 to 98°]"}, "lowest_mixture_of_other_formulas": [{"formula": "Ti2N", "space_group": "P4_2/mnm", "share_of_atoms": 0.5, "formation_energy_eV_per_atom": -1.458, "structure_is_from": "the Materials Project"}, {"formula": "Zr2N", "space_group": "P4_2/mnm", "share_of_atoms": 0.5, "formation_energy_eV_per_atom": -1.38, "structure_is_from": "the Materials Project"}], "energy_above_that_mixture_meV_per_atom": 73}, "structure": {"origin_choice": 2, "cell": {"a": 3.187, "b": 4.108, "c": 6.624}, "sites": [["Zr", "2a", 0.25, 0.25, 0.1428], ["Ti", "2a", 0.25, 0.25, 0.5945], ["N", "2b", 0.25, 0.75, 0.6163]], "relaxed_in": "r²SCAN", "before_relaxation": {"source": "a calculated one from the Alexandria database", "space_group": "Pmmn", "origin_choice": 2, "cell": {"a": 3.187, "b": 4.142, "c": 6.626}, "sites": [["Zr", "2a", 0.25, 0.25, 0.1402], ["Ti", "2a", 0.25, 0.25, 0.5948], ["N", "2b", 0.25, 0.75, 0.616]]}}, "notes_on_the_results": {"notes": ["Through its 4 N, Ti shares edges with 4 Ti, and corners with 4 Ti (Ti–N–Ti 98 to 172°). That count leaves out Zr.", "No lower state came from starting with parallel or opposed spins. The first, coarse run had moments, which died in the relaxation."]}, "run_times": {"relaxation_and_ground_state": ["The learned potential PET-MAD, first guess at the structure, which DFT may not use (6 atoms): 13 s on 4 vCPUs (Intel Xeon).", "r²SCAN single point, 14 runs: from 4 s (6 atoms, 360 k-points, light settings) to 48 s (12 atoms, 180 k-points, spin-polarised, light settings) on 4 vCPUs, summing to 3.9 min.", "r²SCAN relaxation, 3 runs (6 atoms): from 28 s (990 k-points, 4 steps) to 37 s (432 k-points, spin-polarised, 7 steps) on 4 vCPUs (Intel Xeon), summing to 1.7 min.", "r²SCAN single point with band energies (6 atoms, 480 k-points, bands at 414 k-points): 11 s on 4 vCPUs (AMD EPYC 9R45).", "Together these used 24 vCPU-minutes."]}}